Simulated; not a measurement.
{"formula": "Mg3MnIr2", "space_group": "Fd-3m", "property": "Mössbauer parameters", "of": {"nucleus": "193Ir"}, "method": {"name": "r²SCAN", "program": "dft", "known_error": "These runs use the DFT code's usual PAW data, as the ground state did."}, "notes": ["The hyperfine field rests on the calculated magnetic order, leaves out its orbital and dipolar parts, which can be as large, and isn't given as a value. It has hardly been tested at this nucleus, and may be several times off.", "Spin–orbit coupling is left out, which can move the gradients at and beside Ir. In our tests it moved some heavy elements' by next to nothing, and Bi's in Bi₂Se₃ by over half.", "The gradients are those of the magnetic state, whose order, uneven filling of the orbitals or slight distortion can give a site a gradient or an asymmetry that the structure's symmetry forbids.", "The remaining notes are on the crystal's structure and ground state.", "r²SCAN can give a metal moments that are too large, or that the real one lacks, and can choose the wrong order."], "structure": {"origin_choice": 2, "cell": {"a": 11.76}, "sites": [["Mg", "48f", 0.423, 0.125, 0.125], ["Mn", "16c", 0, 0, 0], ["Ir", "32e", 0.2092, 0.2092, 0.2092]], "relaxed_in": "r²SCAN", "starting_structure": "a guess, made by putting other elements into another crystal's structure, and relaxing or resizing it with learned potentials"}, "values": {"sites": {"Ir": {"isomer_shift_mm_per_s": 0.75, "quadrupole_splitting_mm_per_s": -1.39, "Vzz_1e21_V_per_m2": -8.97, "asymmetry": 0.21, "Vzz_axis": "at 65° to its shortest bond (to Mn)", "contact_hyperfine_field_T": null}}}, "ground_state": {"method": "r²SCAN", "program": "dft", "energy_above_hull_meV_per_atom": 0, "magnetic_order": "antiferromagnetic"}, "notes_on_the_results": {"notes": ["The parameters are for atoms at rest. Velocities are for the γ ray of 73 keV. The splitting has the sign of eQVzz, for the ground level's tabulated quadrupole moment Q of +751 mb (Stone, IAEA, INDC(NDS)-0833, 2021).", "At Ir the calculation gives a contact hyperfine field of size 33.0 T.", "By Löwdin's projections in the DFT code, Ir's d orbitals hold 8.44 electrons, and dxy + dx²−y² − (dxz + dyz)/2 − dz² is −0.03, with z along the axis of Vzz. These counts move charge from anions to cations, so they compare only between sites with like neighbours, and to about 0.03 electron. A positive imbalance makes Vzz more positive, but uneven p orbitals, which aren't counted, often outweigh it.", "The isomer shift is against Ir metal, from the density at the nucleus by a straight line that is fitted to the measured shifts of 7 sites. So few sites make the known error itself unsure, and five of them are complex ions, which we calculated in salts of our own choice."]}, "run_times": {"this_property": ["r²SCAN single point with electric field gradients (48 atoms, 150 k-points, spin-polarised): 12 min on 16 vCPUs (Intel Xeon).", "r²SCAN single point with electric field gradients on a coarser k-mesh as a check (48 atoms, 64 k-points, spin-polarised): 98 s on 16 vCPUs (Intel Xeon).", "r²SCAN single point (48 atoms, 108 k-points, spin-polarised): 6.3 min on 16 vCPUs (Intel Xeon).", "Together these used 5.2 vCPU-hours."]}}